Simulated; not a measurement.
{"formula": "La3Zn7Ga4", "space_group": "C2/m", "property": "orbital make-up of the electronic states", "method": {"name": "r²SCAN, with Löwdin's projections of the states", "program": "our DFT code", "known_error": "In our tests on 61 crystals, our DFT code and VASP agreed within 0.05 eV on a centre and 1 point on a share nine times in ten, but another choice of orbitals often changes a share by 10 to 60% of itself, and typically moves a centre by 0.1 eV, or by 0.3 for an early metal's d and 0.7 for a metal's p."}, "notes": ["Our DFT code projects the states on free atoms' orbitals, made orthogonal by Löwdin's method, and our own script averages over energy, so counts and shares are approximate.", "A shell's centre is the mean energy of the middle 80% of its filled states, over all its element's atoms, and its marks are the means around their 10% and 90% points. Its count includes its share of the bonds, so a formally empty shell has one too.", "In our tests against measurement (in arXiv:1505.05245 and arXiv:2007.11150), r²SCAN put the d states of Zn and Cd 1.6 to 3.2 eV too high.", "Energies are from the Fermi level, and states are counted down to −12 eV, or −17 for La 5d, Zn 3d, Ga 4s and Ga 4p. A shell may have gaps between its marks, so its centre is a mean and needn't be a level. Weight in a distant band can pull a mark far out, and the centre too.", "Densities of states are of both spins, and are converged to about 5%, except beside narrow peaks and in dips. Those at the Fermi level are averaged over about 0.1 eV, so beside a steep edge they take in its tail.", "The rest of the states lies in shells that aren't named, such as most elements' outer s, or in no orbital, as between the atoms. Most metals' empty p shells aren't projected on, so their neighbours' counts and shares take in part of that weight.", "The d shell of La is wide enough to take in part of the neighbours' states, so its weight in the filled states and at the Fermi level can be too high.", "The f shell of La is empty in the free atom, so its count is mixed in from other states, and its weight in the filled states and at the Fermi level depends much on the projection."], "structure": {"cell": {"a": 16.203, "b": 4.426, "c": 9.37, "beta": 125.18}, "sites": [["La", "2a", 0, 0, 0], ["La", "4i", 0.3009, 0, 0.299], ["Zn", "2c", 0, 0, 0.5], ["Zn", "4i", 0.1466, 0, 0.8727], ["Zn", "4i", 0.3429, 0, 0.7026], ["Zn", "4i", 0.4998, 0, 0.3019], ["Ga", "4i", 0.143, 0, 0.4225], ["Ga", "4i", 0.3455, 0, 0.978]], "relaxed_in": "r²SCAN", "starting_structure": "a calculated one from the Alexandria database"}, "values": {"filled_shells": {"La 5d": {"electrons_per_atom": 2.6, "centre_eV": -2.39, "lower_mark_eV": -6.8, "upper_mark_eV": -0.4}, "La 4f": {"electrons_per_atom": 0.2, "centre_eV": -1.52, "lower_mark_eV": -4.9, "upper_mark_eV": -0.2}, "Zn 3d": {"electrons_per_atom": 9.9, "centre_eV": -7.47, "lower_mark_eV": -7.9, "upper_mark_eV": -7.1}, "Ga 4s": {"electrons_per_atom": 1.3, "centre_eV": -6.38, "lower_mark_eV": -8.5, "upper_mark_eV": -2.7}, "Ga 4p": {"electrons_per_atom": 2.8, "centre_eV": -2.36, "lower_mark_eV": -6.3, "upper_mark_eV": -0.5}}, "states_at_the_fermi_level_per_eV_per_atom": 0.27, "mean_states_per_eV_per_atom_in_ranges_from_the_fermi_level": {"−1.5 to 0 eV": 0.51, "−0.3 to 0 eV": 0.31, "0 to 0.3 eV": 0.28, "0 to 1.5 eV": 0.37}, "shares_at_the_fermi_level_percent": {"La 5d": 40, "Ga 4p": 29, "La 4f": 6, "Ga 4s": 3, "Zn 3d": 2, "the rest": 21}, "states_at_the_fermi_level_per_eV_per_atom_of_its_element": {"La 5d": 0.49, "La 4f": 0.074, "Zn 3d": 0.008, "Ga 4s": 0.025, "Ga 4p": 0.27}}, "ground_state": {"method": "r²SCAN", "program": "our DFT code", "energy_above_hull_meV_per_atom": 69, "magnetic_order": "none"}, "notes_on_the_results": {"notes": ["Within 1.5 eV of the Fermi level the density of states, per eV and atom and averaged over about 0.1 eV, is highest (0.64) at −0.65 eV. It stays above half of that from −2.03 to −0.18 eV, which reaches beyond those 1.5 eV. Within 1.5 eV of the Fermi level it is lowest (0.27) at the Fermi level."]}, "run_times": {"this_property": ["Our DFT code, r²SCAN single point with density of states (14 atoms, 9×9×9 k-mesh, 16×16×16 k-mesh for the density of states): 7.3 min on 16 vCPUs (AMD EPYC)."]}}